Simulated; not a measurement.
{"formula": "Na5P3O10·6H2O", "space_group": "P-1", "property": "point defect", "of": {"defect": "O vacancy", "site_is_one_of": [["O", "2i", 0.0161, 0.9142, 0.859], ["O", "2i", 0.0087, 0.4369, 0.1543], ["O", "2i", 0.0653, 0.2277, 0.8045], ["O", "2i", 0.1054, 0.3733, 0.6033], ["O", "2i", 0.1321, 0.1083, 0.5907], ["O", "2i", 0.1581, 0.7443, 0.6158], ["O", "2i", 0.1663, 0.7939, 0.3728], ["O", "2i", 0.2495, 0.382, 0.9681], ["O", "2i", 0.26, 0.12, 0.9793], ["O", "2i", 0.2655, 0.7274, 0.0678], ["O", "2i", 0.2851, 0.2522, 0.3306], ["O", "2i", 0.3324, 0.592, 0.4693], ["O", "2i", 0.4021, 0.2487, 0.7931], ["O", "2i", 0.443, 0.8414, 0.52], ["O", "2i", 0.4521, 0.9285, 0.8453], ["O", "2i", 0.4601, 0.572, 0.8429]]}, "method": {"name": "r²SCAN+rVV10 supercell at one k-point, searched from several starting structures in PBEsol, corrected for its size, and set against HSE06's band edges", "program": "VASP 6.6.1, with our DFT code for the band edges and the permittivity, and pydefect 0.10.1 for the correction", "known_error": "Seven anion vacancies' levels were 0.6 eV from measured ones on average; formation energies were 0.5 eV off for Schottky and Frenkel pairs, nearly all in halides, and a like calculation of neutral oxygen vacancies was 0.8 eV off."}, "notes": ["Only the nearest neighbours are listed, so longer bonds may be left out.", "The remaining notes are on the crystal's structure and ground state.", "The gap in r²SCAN+rVV10 is typically 20 to 30% too narrow, by our tests."], "caution": "Some of these results are doubtful; see the notes after them.", "structure": {"cell": {"a": 7.454, "b": 9.651, "c": 10.207, "alpha": 90.9, "beta": 94.19, "gamma": 92.61}, "sites": [["Na", "2i", 0.0519, 0.0885, 0.3636], ["Na", "2i", 0.0892, 0.4345, 0.3794], ["Na", "2i", 0.2301, 0.7403, 0.8424], ["Na", "2i", 0.4152, 0.4405, 0.6404], ["Na", "2i", 0.4261, 0.0484, 0.6479], ["H", "2i", 0.0624, 0.4896, 0.8836], ["H", "2i", 0.0904, 0.9889, 0.9036], ["H", "2i", 0.0856, 0.1023, 0.0867], ["H", "2i", 0.0952, 0.4176, 0.0895], ["H", "2i", 0.1694, 0.7454, 0.1231], ["H", "2i", 0.3389, 0.2695, 0.2491], ["H", "2i", 0.3764, 0.7353, 0.1251], ["H", "2i", 0.3916, 0.9941, 0.8993], ["H", "2i", 0.3874, 0.2217, 0.3899], ["H", "2i", 0.3847, 0.5073, 0.8914], ["H", "2i", 0.4397, 0.0923, 0.0996], ["H", "2i", 0.4313, 0.4147, 0.0975], ["P", "2i", 0.047, 0.232, 0.6466], ["P", "2i", 0.2601, 0.2463, 0.891], ["P", "2i", 0.2832, 0.7371, 0.5058], ["O", "2i", 0.0161, 0.9142, 0.859], ["O", "2i", 0.0087, 0.4369, 0.1543], ["O", "2i", 0.0653, 0.2277, 0.8045], ["O", "2i", 0.1054, 0.3733, 0.6033], ["O", "2i", 0.1321, 0.1083, 0.5907], ["O", "2i", 0.1581, 0.7443, 0.6158], ["O", "2i", 0.1663, 0.7939, 0.3728], ["O", "2i", 0.2495, 0.382, 0.9681], ["O", "2i", 0.26, 0.12, 0.9793], ["O", "2i", 0.2655, 0.7274, 0.0678], ["O", "2i", 0.2851, 0.2522, 0.3306], ["O", "2i", 0.3324, 0.592, 0.4693], ["O", "2i", 0.4021, 0.2487, 0.7931], ["O", "2i", 0.443, 0.8414, 0.52], ["O", "2i", 0.4521, 0.9285, 0.8453], ["O", "2i", 0.4601, 0.572, 0.8429]], "relaxed_in": "r²SCAN+rVV10", "starting_structure": "a calculated one from the Materials Project"}, "values": {"stable_charges": null, "transition_levels": null, "formation_energy_with_fermi_level_at_valence_band_top_eV": null, "formation_energy_with_fermi_level_in_mid_gap_eV": null}, "ground_state": {"method": "r²SCAN+rVV10", "program": "our DFT code", "energy_above_hull_meV_per_atom": 13, "magnetic_order": "none"}, "notes_on_the_results": {"notes": ["Charges from +2 to 0 were calculated, in a supercell of 144 atoms whose images lie 11.9 Å apart. There, at one mean-value k-point, away from Γ, VASP relaxed eight defect structures with PBEsol, and then, with r²SCAN+rVV10, the best at each charge that the defect held. A relaxation stops, often at its first step in the second functional, once it is predicted to gain under 4 meV more in the first or 8 meV in the second, and that gain is counted. One that runs out of steps may have up to 50 meV left. The size correction (after Kumagai and Oba) uses a static permittivity of 4.0 to 5.9 by axis. Of the 16 sites that O has, only three were calculated.", "The band edges are HSE06's, by our DFT code, 6.4 eV apart. Aligned by the mean electrostatic potential, HSE06's valence-band top lies 0.83 eV below r²SCAN+rVV10's, and its conduction-band bottom 0.47 eV above r²SCAN+rVV10's, whose gap is 5.15 eV with the supercell's settings. Unless it is said below, a deep level stays put while those edges move, so its depth changes by that edge's shift.", "The defect's levels aren't settled, since at a charge of +1 a run didn't finish or didn't settle.", "The study goes on without counting those runs of the defect, so none of the numbers below is settled. That leaves no calculated state at a charge of +1, though one there may be stable. It may lie far lower, so any formation energy below may be far too high, and any charge beyond those that were calculated is a guess. As the Fermi level rises through the gap, the defect's charge goes from +2 to 0. (+2/0) isn't settled: at a charge of +1, a state that holds its electron may be missing. Whatever that state's energy, the charges +2 and 0 cross 2.11 eV above the valence-band top and 4.33 eV below the conduction-band bottom. The charge of 0 may not be stable at all, since the state at a charge of +1 may lie lower.", "At a charge of +2, one P atom nearby moves 1.8 Å away from the site, and then has 4 O at 1.48 to 1.67 Å. At a charge of 0, its nearest P (at first 1.51 Å away) moves about 0.2 Å inwards.", "Formation energy, not settled: 2.96 eV with the Fermi level in mid-gap (−1.27 eV at the valence-band top and 2.96 eV at the conduction-band bottom), under the conditions of growth that favour the defect most, with a chemical potential, counted from the element at 0 K, of −1.79 eV for O, in equilibrium with H₂ gas at 1000 K and 1 bar, solid Na₂HPO₄·H₂O from the Materials Project and solid Na₂HPO₄·7H₂O from the Materials Project. Under the conditions that favour it least, it costs 0.69 eV more. Where the energy is below zero, the defect would form until it had moved the Fermi level. These energies put the crystal 13 meV per atom above its competing phases of other formulas, which is within the functional's error, so it is taken as level with them, which narrows the chemical potentials' range or fixes them.", "At a charge of +1 at least one starting structure didn't settle, or rearranged the whole cell, and is left out. It didn't settle on every site, so a lower one may have been missed. No run was made at a negative charge, since the search stops where PBEsol shows no level of the defect's own for more electrons, so such a state isn't ruled out. Not every starting structure settled in the search for a distortion that traps an electron at a charge of +2, so a lower state at a charge of +1 may have been missed.", "These further numbers aren't settled. At a charge of +1 the search for a trapped electron found one that is bound by 3.94 eV, but its level reached the gap's other edge, where this method can't follow it. With a calculated band mass of 0.54 free-electron masses, a hydrogen-like model would bind the electron at a charge of +1 by roughly 1.2 eV, though it doesn't hold for so tight an orbit."]}, "run_times": {"this_property": ["Our DFT code, r²SCAN single point, 2 runs (72 atoms): 9 s (12 k-points) and 28 s (60 k-points) on 16 vCPUs (AMD EPYC).", "Our DFT code, r²SCAN single point with band energies, 3 runs (72 atoms): from 20 s (12 k-points, bands at 22 k-points) to 44 s (12 k-points, bands at 83 k-points) on 16 vCPUs, summing to 89 s.", "Our DFT code, HSE06 single point with band energies (72 atoms, 8 k-points, bands at 1 k-point): 3.7 min on 32 vCPUs (Intel Xeon).", "Our DFT code, r²SCAN DFPT Γ-point phonons, permittivity and Born charges with their ground state (72 atoms, 12 k-points, further k-points of its own for the field's response): 5.4 min on 16 vCPUs (Intel Xeon).", "pydefect, finite-size charge corrections, 11 runs: 2 to 5 s each on 4 vCPUs, summing to 32 s.", "Its runs, timed or not, include those on the perfect crystal, and any on an element, but not those behind its hull of competing phases."]}}